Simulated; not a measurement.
{"formula": "AgAuGa2Te4", "space_group": "I-4", "property": "refractive index and optical absorption", "method": {"name": "r²SCAN+rVV10 by independent particles, moved to HSE06's gap, without excitons, local fields, phonons or spin–orbit coupling", "program": "dft", "known_error": "In our tests on 54 crystals with direct gaps over 1.2 eV, it missed the refractive index measured below the gap by 3% on average, while Abbe numbers were about a quarter too high, and absorption near the edge was often only half the measured."}, "notes": ["The onsets share the error of HSE06's gap. In our tests on 80 compounds of Cu or Ag, HSE06 missed the measured gap by 0.35 eV on average, and was usually too narrow.", "The remaining notes are on the crystal's structure and ground state.", "The ground state's two gaps alone don't show whether spin–orbit coupling has inverted the bands.", "r²SCAN+rVV10 puts Cu's and Ag's filled d levels too high, so such a compound's gap is typically 0.6 to 1.1 eV too narrow, and can close.", "With spin–orbit coupling a gap in r²SCAN+rVV10 is usually too narrow, unless the bands are inverted, so it needn't be nearer the real one than the gap without."], "caution": "Some of these results are doubtful; see the notes after them.", "structure": {"cell": {"a": 6.271, "c": 12.132}, "sites": [["Ag", "2a", 0, 0, 0], ["Au", "2c", 0, 0.5, 0.25], ["Ga", "2b", 0, 0, 0.5], ["Ga", "2d", 0, 0.5, 0.75], ["Te", "8g", 0.2358, 0.2479, 0.6259]], "relaxed_in": "r²SCAN+rVV10", "starting_structure": "a calculated one from the Open Quantum Materials Database"}, "values": {"refractive_index_at_long_wavelengths": 3.34, "electronic_permittivity": 11.1, "refractive_index_at_589_nm": 4.2, "refractive_index_at_589_nm_by_polarisation": {"across c": 4.24, "along c": 4.11}, "birefringence_at_long_wavelengths": 0.01, "birefringence_at_589_nm": 0.134, "abbe_number": null, "onset_of_direct_absorption_at_1_per_μm_eV": 0.9, "onset_above_band_gap_eV": 0.15, "onset_of_direct_absorption_at_10_per_μm_eV": 1.89, "direct_absorption_at_589_nm_per_μm": 21, "efficiency_of_an_ideal_solar_cell_0.5_μm_thick_by_direct_absorption_percent": 22.5}, "ground_state": {"method": "r²SCAN+rVV10", "program": "dft", "energy_above_hull_meV_per_atom": 21, "magnetic_order": "none"}, "notes_on_the_results": {"notes": ["Every transition is moved up by 0.46 eV, which makes the least direct gap 0.75 eV, as in HSE06. That is also its band gap.", "The transition across r²SCAN+rVV10's least direct gap, at Γ, is allowed: its Kane energy 2|p|²/m is 3.30 eV, as a mean over polarisations (0.00 across c and 9.9 along c).", "Some polarisation reaches 1 per μm at 0.77 eV, and at 0.94 eV all of them do, a spread of 0.17 eV. By axis, it is first reached at 0.94 eV across c and 0.77 eV along c.", "Up to 8 eV, the mean ε₂, smoothed, has peaks of 12 at 2.4 eV, 11 at 4.0 eV and 12 at 4.8 eV.", "Light of 589 nm lies above the direct gap, so the index there is the real part of a complex one, which we haven't tested and which can change fast with the wavelength. The mean index doesn't rise from 656 nm to 486, where it is 3.98 and 3.12, so it has no Abbe number.", "Sunlight (AM1.5G) offers 57.9 mA/cm² above the band gap of 0.75 eV, of which a film 500 nm thick on a mirror, with no reflection at its front, absorbs 52.6. With only the radiative loss of a perfect absorber with that gap, a film's efficiency would be 22.5%. That is as uncertain as the absorption near the edge.", "The shift exceeds the gap that it corrects, so the strength of the absorption near the edge is uncertain. If p, d or f levels of Au and Te form a band edge, spin–orbit coupling mixes them, which can shrink the spread between polarisations.", "Spin–orbit coupling, which is left out, narrows the least direct gap by 0.21 eV, and may move the onsets by as much."]}, "run_times": {"this_property": ["HSE06 single point (8 atoms, 75 k-points): 19 s on 16 vCPUs (AMD EPYC).", "HSE06 single point (8 atoms, 75 k-points): 56 s on 16 vCPUs (AMD EPYC).", "HSE06 single point with band energies (8 atoms, 75 k-points, bands at 3 k-points): 50 s on 16 vCPUs (AMD EPYC).", "r²SCAN+rVV10 single point with independent-particle optics, 2 runs (8 atoms, 128 k-points): 53 s (1 k-point for the optics, 11 empty bands) and 8.6 min (43 empty bands) on 4 vCPUs (AMD EPYC).", "Together these used 71 vCPU-minutes."]}}